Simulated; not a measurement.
{"formula": "K2GeTe4", "space_group": "P2_1/c", "property": "electric field gradients and quadrupole couplings", "method": {"name": "r²SCAN+rVV10", "program": "dft", "known_error": "In our tests on 74 crystals, 83 quadrupole couplings of various elements lay typically 10% from the measured ones, and within 25% four times in five, though small ones can be far off."}, "notes": ["The gradients are for atoms at rest. Vzz is the tensor's principal value of largest size. A coupling is the size of eQVzz/h, for the isotope's tabulated quadrupole moment Q (Stone, IAEA, INDC(NDS)-0833, 2021). A site's number counts its element's sites in the structure's order.", "Spin–orbit coupling is left out, which can move the gradients at and beside Te. In our tests it moved some heavy elements' by next to nothing, and Bi's in Bi₂Se₃ by over half.", "The remaining notes are on the crystal's structure and ground state.", "The gap in r²SCAN+rVV10 is typically 20 to 30% too narrow, by our tests."], "caution": "Some of these results are doubtful; see the notes after them.", "values": {"sites": {"K1": {"Vzz_1e21_V_per_m2": 0.85, "asymmetry": 0.96, "Vzz_axis": "at 82° to its shortest bond (to Te)", "isotope": "39K", "quadrupole_coupling_size_MHz": 1.24, "highest_NQR_line_MHz": 0.711}, "K2": {"Vzz_1e21_V_per_m2": 0.76, "asymmetry": 0.99, "isotope": "39K", "quadrupole_coupling_size_MHz": 1.11, "highest_NQR_line_MHz": 0.641}, "Ge": {"Vzz_1e21_V_per_m2": -6.35, "asymmetry": 0.64, "isotope": "73Ge", "quadrupole_coupling_size_MHz": 30.1, "highest_NQR_line_MHz": 4.85}, "Te1": {"Vzz_1e21_V_per_m2": 67.8, "asymmetry": 0.03}, "Te2": {"Vzz_1e21_V_per_m2": 57.5, "asymmetry": 0.24}, "Te3": {"Vzz_1e21_V_per_m2": -68.4, "asymmetry": 0.98}, "Te4": {"Vzz_1e21_V_per_m2": -62.4, "asymmetry": 0.67}}}, "structure": {"cell": {"a": 12.653, "b": 8.472, "c": 9.876, "beta": 103.97}, "sites": [["K", "4e", 0.0456, 0.0615, 0.2102], ["K", "4e", 0.349, 0.0702, 0.6897], ["Ge", "4e", 0.2562, 0.6355, 0.5348], ["Te", "4e", 0.1145, 0.6557, 0.031], ["Te", "4e", 0.2027, 0.1452, 0.9517], ["Te", "4e", 0.3493, 0.5204, 0.7811], ["Te", "4e", 0.4314, 0.7313, 0.4546]], "relaxed_in": "r²SCAN+rVV10", "starting_structure": "a measured one from the Crystallography Open Database"}, "ground_state": {"method": "r²SCAN+rVV10", "program": "dft", "energy_above_hull_meV_per_atom": 5, "magnetic_order": "none"}, "notes_on_the_results": {"notes": ["Where the asymmetry is near 1, Vzz's sign and axis say little.", "The remaining notes are on the crystal's structure and ground state.", "Learned potentials relaxed some other structures of this formula and put them higher, and DFT didn't calculate them, so one may still be lower."]}, "run_times": {"this_property": ["r²SCAN+rVV10 single point with electric field gradients (28 atoms, 36 k-points): 29 s on 16 vCPUs (AMD EPYC)."]}}